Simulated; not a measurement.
{"material": "amorphous SiO₂/largely crystalline HfO₂ with an oxide layer of Zr", "family": "dipole layers between amorphous silica and largely crystalline hafnia", "design": {"dopant": "Zr", "codopant": null, "share": 50}, "added_cations_1e14_per_cm2": {"Zr": 7.26}, "method": "Learned potentials made this structure. NEP89 quenched the two films, and PET-MAD relaxed them, and then, with every mass set to 25 u, melted the middle of the stack at 5000 K, held it at 3200 K for 4.5 ps, cooled it to 1400 K in 9 ps and then to 100 K, and relaxed it. r²SCAN at 500 eV (PAW, Γ point, dipole correction) then relaxed it for up to 12 steps, towards 0.12 eV/Å. Atoms tagged 0 stayed where the potentials put them, and those tagged 2 moved as one body. The undoped stacks' and crystalline oxides' values were calculated beforehand in the DFT code, with the same PAW files. A threshold shift is the vacuum step of a blank, which is the same stack with a layer of HfO₂, less this stack's.", "check_against_measurements": "This method missed its check: for six elements, differences between mean shifts were 0.32 V off, where 0.25 was allowed and predicting no change gives 0.44. That supports a large change's direction, and not its size. The other quantities are unchecked. No measured shift was compared for Zr.", "limits": "There is no silicon channel, gate metal or fixed charge, and the layer was put at the interface by hand. The potentials have no explicit long-range electrostatics. PET-MAD's energies favour large dipoles more than r²SCAN's do, so it probably exaggerates differences between layers. The slab's free faces can set its gap. The melt's height is fixed by an assumed volume for each oxide, which the added thickness mostly repeats.", "note": "This is one small glass. Its step scatters from glass to glass by 0.6 to 1.2 V, depending on the layer, so only the mean of many is a prediction. A state's shares are as the DFT code divides it among the atoms, and another division would give other shares.", "zero_of_the_shifts": "The blank only adds HfO₂ to HfO₂, which should shift nothing, yet its vacuum step lies 0.26 ± 0.05 V from that of the stack with no layer, for an unknown cause. So the zero of these shifts is unsure by about that much, and those from the blank were mostly more negative than the measured ones. This layer's mean shift is negative from the blank and positive from the stack with no layer, so the calculation doesn't show which way it moves a threshold.", "threshold_shift_of_all_cells_V": {"mean": -0.075, "standard_error": 0.065, "cells": 125, "mean_from_the_stack_with_no_layer": 0.199}, "r2SCAN": {"vacuum_step_hafnia_less_silica_eV": -1.18, "slab_gap_eV": 4.134, "highest_filled_state_shares": {"O": 0.95, "Si": 0.0, "Hf": 0.05, "Zr": 0.0}, "lowest_empty_state_shares": {"O": 0.34, "Si": 0.0, "Hf": 0.24, "Zr": 0.42}, "threshold_shift_V": -0.443, "largest_force_left_eV_per_angstrom": 0.103, "dopants": {"Zr": {"effective_coordination_number": 5.01, "oxygen_bond_angstrom": 2.066, "share_of_its_oxygens_on_Si": 0.34, "share_of_its_oxygens_on_Hf": 0.66}}, "Si_O_Si_bridges": 42, "oxygens_on_one_Si": 12, "O_O_bonds": 0}, "structure_from_the_learned_potentials": {"cell_angstrom": [10.5, 10.5, 29.0], "elements": "O Si O Si O O O Si Si Si Si O O O O O O O Si O O O O O O O O Si Si O O O Si Si Si Si O O O O O Si O Si Si O O Si O O O Si Si Si O O Si O O O O O O O O O O Si Si O O Si O O O O Hf O Hf O Hf O O O O O O O Hf O O O O Hf O Hf Hf Hf Hf Hf O O O O O O O O Hf Hf O O O O O O O O Hf Hf O O Hf O Hf O O Hf O Hf O Hf O O Hf O Hf O Hf Hf O Hf O O Zr O O O Zr O Zr O O Zr O Zr Zr O Zr O O O O O O O Zr O", "tags": "111000110111011110001100110111010010110011110001111000000001000001000001122112111111121221121221221122221211112111222112122222222112112122121122111111111111111111111111", "positions_angstrom": [[8.168, 5.252, 12.58], [1.768, 1.492, 12.204], [6.809, 2.172, 10.127], [8.991, 2.382, 6.313], [5.299, 9.043, 7.212], [9.316, 6.219, 5.227], [2.285, 1.651, 16.074], [9.371, 1.427, 11.227], [4.609, 7.704, 7.795], [0.774, 5.524, 10.25], [6.684, 1.63, 11.668], [1.86, 9.64, 9.588], [9.418, 9.768, 7.575], [8.082, 0.742, 11.98], [6.95, 5.627, 9.673], [4.93, 3.161, 15.361], [4.312, 5.09, 9.591], [3.86, 3.095, 8.101], [1.38, 1.75, 6.672], [6.755, 5.609, 5.22], [1.793, 2.958, 12.851], [4.913, 7.568, 9.388], [10.026, 8.776, 5.226], [5.055, 3.831, 5.961], [6.824, 2.964, 12.596], [9.101, 1.087, 9.654], [8.08, 2.36, 7.667], [5.446, 6.15, 10.051], [1.134, 8.482, 10.441], [9.747, 5.526, 9.612], [10.437, 7.407, 7.425], [7.357, 3.005, 16.598], [5.292, 5.45, 5.893], [2.692, 6.386, 6.244], [2.498, 0.601, 9.329], [8.342, 5.941, 8.853], [5.409, 6.358, 11.662], [10.103, 8.657, 9.926], [0.071, 2.704, 6.586], [8.96, 0.892, 5.609], [1.798, 4.395, 9.615], [2.711, 0.474, 15.062], [1.527, 6.963, 9.984], [4.596, 6.565, 13.061], [9.948, 10.167, 6.077], [8.339, 5.241, 7.412], [8.464, 3.611, 5.394], [7.659, 1.452, 8.935], [4.16, 8.12, 13.208], [1.341, 8.652, 12.022], [5.383, 0.692, 11.838], [4.161, 2.634, 6.579], [5.199, 0.071, 7.727], [8.218, 5.172, 5.793], [0.951, 0.298, 6.074], [2.693, 2.35, 5.907], [10.4, 7.28, 5.794], [2.547, 5.174, 7.337], [3.906, 0.121, 8.706], [5.729, 6.14, 14.221], [8.208, 7.57, 8.694], [5.4, 6.366, 7.26], [3.919, 6.022, 5.21], [6.625, 0.3, 8.435], [1.715, 1.569, 8.236], [2.595, 1.341, 10.796], [4.995, 1.237, 6.601], [9.597, 8.398, 8.425], [3.162, 4.442, 8.665], [3.12, 7.67, 7.138], [1.366, 6.71, 5.393], [8.313, 3.662, 12.726], [3.033, 10.17, 18.536], [1.809, 9.677, 23.786], [1.81, 6.179, 23.79], [8.995, 3.261, 14.156], [3.83, 4.272, 19.618], [1.808, 2.677, 23.786], [9.927, 7.989, 19.661], [3.551, 5.821, 16.226], [8.185, 9.849, 14.622], [6.834, 8.766, 13.263], [0.048, 2.755, 20.114], [8.523, 9.576, 19.663], [5.619, 9.959, 20.019], [4.214, 4.429, 21.776], [5.489, 1.172, 17.907], [9.464, 4.435, 21.775], [2.96, 7.928, 23.362], [10.019, 5.646, 17.45], [7.469, 0.035, 16.508], [9.468, 7.927, 21.777], [1.166, 6.792, 14.803], [2.957, 0.928, 23.359], [6.735, 0.93, 21.973], [8.558, 7.088, 16.954], [0.374, 9.677, 22.256], [5.625, 6.179, 22.261], [9.75, 4.595, 19.406], [6.51, 6.169, 18.859], [9.461, 0.934, 21.774], [1.489, 4.429, 21.972], [9.501, 9.681, 23.724], [9.499, 2.682, 23.726], [5.029, 5.994, 20.115], [9.502, 6.179, 23.732], [2.037, 9.561, 15.596], [0.494, 9.677, 20.101], [5.248, 4.989, 15.918], [6.724, 2.873, 18.534], [6.739, 4.43, 21.97], [6.877, 5.776, 16.927], [9.884, 8.498, 17.636], [9.376, 8.043, 13.349], [4.211, 0.929, 21.776], [7.062, 6.179, 23.789], [4.252, 9.68, 23.734], [4.338, 0.247, 15.058], [4.196, 0.825, 19.591], [8.206, 0.93, 23.358], [0.895, 4.205, 15.566], [4.252, 6.176, 23.73], [8.211, 7.928, 23.36], [1.494, 7.928, 21.97], [2.957, 4.427, 23.36], [7.058, 2.681, 23.787], [6.742, 7.928, 21.972], [5.621, 2.68, 22.26], [7.06, 9.678, 23.787], [6.97, 9.974, 18.484], [7.937, 1.422, 19.073], [5.622, 9.678, 22.261], [2.883, 2.406, 19.227], [8.441, 6.678, 19.193], [0.372, 2.679, 22.257], [7.793, 8.116, 15.475], [8.209, 4.43, 23.36], [1.486, 0.928, 21.97], [9.755, 0.847, 19.671], [0.374, 6.18, 22.26], [0.301, 6.166, 20.148], [9.349, 4.047, 15.942], [4.216, 7.934, 21.779], [4.248, 2.678, 23.728], [1.473, 9.501, 17.596], [10.027, 3.229, 17.728], [8.781, 5.832, 15.227], [0.281, 0.917, 11.815], [5.2, 9.859, 13.291], [3.362, 5.535, 13.224], [1.648, 6.016, 16.754], [0.671, 5.374, 11.876], [5.164, 4.378, 18.095], [1.567, 4.83, 13.53], [0.493, 0.812, 18.054], [7.82, 6.857, 13.679], [0.704, 8.606, 13.892], [5.296, 2.726, 20.098], [5.994, 1.532, 15.808], [9.254, 3.025, 11.539], [7.731, 4.377, 19.324], [6.697, 8.048, 18.062], [6.684, 0.68, 14.172], [2.355, 0.506, 13.438], [10.113, 10.131, 14.683], [2.155, 4.58, 18.311], [1.49, 2.609, 17.678], [1.76, 7.58, 17.96]]}, "structure_after_r2SCAN": {"cell_angstrom": [10.5, 10.5, 29.0], "elements": "O Si O Si O O O Si Si Si Si O O O O O O O Si O O O O O O O O Si Si O O O Si Si Si Si O O O O O Si O Si Si O O Si O O O Si Si Si O O Si O O O O O O O O O O Si Si O O Si O O O O Hf O Hf O Hf O O O O O O O Hf O O O O Hf O Hf Hf Hf Hf Hf O O O O O O O O Hf Hf O O O O O O O O Hf Hf O O Hf O Hf O O Hf O Hf O Hf O O Hf O Hf O Hf Hf O Hf O O Zr O O O Zr O Zr O O Zr O Zr Zr O Zr O O O O O O O Zr O", "tags": "111000110111011110001100110111010010110011110001111000000001000001000001122112111111121221121221221122221211112111222112122222222112112122121122111111111111111111111111", "positions_angstrom": [[8.109, 5.286, 12.289], [1.742, 1.501, 12.107], [6.859, 2.195, 10.093], [8.991, 2.382, 6.313], [5.299, 9.043, 7.212], [9.316, 6.219, 5.227], [2.196, 1.596, 15.827], [9.36, 1.408, 11.144], [4.609, 7.704, 7.795], [0.767, 5.512, 10.217], [6.654, 1.629, 11.621], [1.866, 9.628, 9.557], [9.418, 9.768, 7.575], [8.084, 0.745, 11.959], [6.939, 5.612, 9.634], [4.754, 3.15, 15.056], [4.302, 5.099, 9.587], [3.86, 3.095, 8.101], [1.38, 1.75, 6.672], [6.755, 5.609, 5.22], [1.73, 2.947, 12.783], [4.912, 7.574, 9.384], [10.026, 8.776, 5.226], [5.055, 3.831, 5.961], [6.827, 2.99, 12.506], [9.086, 0.989, 9.604], [8.08, 2.36, 7.667], [5.452, 6.146, 10.01], [1.14, 8.465, 10.396], [9.748, 5.525, 9.583], [10.437, 7.407, 7.425], [7.21, 3.042, 16.262], [5.292, 5.45, 5.893], [2.692, 6.386, 6.244], [2.494, 0.593, 9.3], [8.342, 5.941, 8.853], [5.437, 6.364, 11.62], [10.105, 8.649, 9.919], [0.071, 2.704, 6.586], [8.96, 0.892, 5.609], [1.793, 4.38, 9.602], [2.643, 0.39, 14.874], [1.533, 6.946, 9.952], [4.47, 6.574, 12.928], [9.948, 10.167, 6.077], [8.339, 5.241, 7.412], [8.464, 3.611, 5.394], [7.664, 1.437, 8.912], [3.978, 8.106, 13.003], [1.319, 8.647, 11.971], [5.314, 0.731, 11.599], [4.161, 2.634, 6.579], [5.199, 0.071, 7.727], [8.218, 5.172, 5.793], [0.951, 0.298, 6.074], [2.693, 2.35, 5.907], [10.4, 7.28, 5.794], [2.547, 5.174, 7.337], [3.906, 0.121, 8.706], [5.59, 6.204, 14.097], [8.208, 7.57, 8.694], [5.4, 6.366, 7.26], [3.919, 6.022, 5.21], [6.625, 0.3, 8.435], [1.715, 1.569, 8.236], [2.586, 1.378, 10.725], [4.995, 1.237, 6.601], [9.597, 8.398, 8.425], [3.162, 4.442, 8.665], [3.12, 7.67, 7.138], [1.366, 6.71, 5.393], [8.313, 3.717, 12.504], [2.905, 10.125, 18.218], [1.64, 9.664, 23.42], [1.64, 6.166, 23.425], [9.065, 3.36, 13.905], [3.651, 4.263, 19.294], [1.638, 2.663, 23.421], [9.851, 7.943, 19.242], [3.306, 5.791, 15.988], [8.047, 9.882, 14.229], [6.653, 8.796, 12.881], [-0.097, 2.739, 19.786], [8.404, 9.575, 19.251], [5.477, 9.965, 19.658], [4.045, 4.416, 21.411], [5.335, 1.187, 17.57], [9.294, 4.422, 21.41], [2.79, 7.915, 22.996], [9.792, 5.666, 17.149], [7.321, 0.073, 16.154], [9.298, 7.914, 21.411], [0.963, 6.74, 14.655], [2.787, 0.914, 22.993], [6.565, 0.917, 21.608], [8.323, 7.153, 16.589], [0.204, 9.664, 21.891], [5.455, 6.166, 21.895], [9.557, 4.571, 19.132], [6.368, 6.193, 18.541], [9.291, 0.92, 21.408], [1.32, 4.416, 21.606], [9.331, 9.668, 23.359], [9.329, 2.668, 23.361], [4.865, 5.983, 19.765], [9.332, 6.166, 23.367], [1.902, 9.504, 15.371], [0.342, 9.686, 19.713], [5.023, 4.964, 15.679], [6.551, 2.888, 18.209], [6.569, 4.417, 21.605], [6.703, 5.75, 16.63], [9.669, 8.528, 17.22], [9.197, 8.093, 13.093], [4.041, 0.915, 21.411], [6.892, 6.165, 23.424], [4.082, 9.667, 23.369], [4.259, 0.137, 14.893], [4.05, 0.824, 19.23], [8.036, 0.916, 22.993], [0.791, 4.142, 15.511], [4.082, 6.163, 23.364], [8.041, 7.915, 22.995], [1.324, 7.915, 21.605], [2.787, 4.413, 22.995], [6.888, 2.668, 23.422], [6.572, 7.914, 21.607], [5.451, 2.667, 21.895], [6.89, 9.664, 23.421], [6.832, 9.982, 18.126], [7.762, 1.437, 18.732], [5.452, 9.665, 21.896], [2.762, 2.406, 18.79], [8.281, 6.716, 18.883], [0.202, 2.666, 21.892], [7.567, 8.176, 15.108], [8.039, 4.416, 22.994], [1.316, 0.915, 21.604], [9.576, 0.85, 19.314], [0.204, 6.167, 21.895], [0.136, 6.119, 19.817], [9.102, 4.102, 15.731], [4.046, 7.921, 21.414], [4.078, 2.665, 23.363], [1.273, 9.559, 17.364], [9.798, 3.236, 17.47], [8.576, 5.877, 14.915], [0.265, 0.911, 11.734], [5.01, 9.855, 13.006], [3.281, 5.497, 13.062], [1.421, 6.053, 16.62], [0.608, 5.362, 11.832], [4.971, 4.356, 17.763], [1.489, 4.799, 13.482], [0.326, 0.86, 17.701], [7.611, 6.888, 13.341], [0.517, 8.562, 13.756], [5.141, 2.722, 19.757], [5.844, 1.527, 15.499], [9.234, 3.018, 11.341], [7.543, 4.391, 19.002], [6.553, 8.056, 17.69], [6.489, 0.693, 13.842], [2.392, 0.484, 13.248], [9.974, 10.151, 14.446], [1.93, 4.622, 18.106], [1.293, 2.683, 17.297], [1.379, 7.614, 17.888]]}, "run_times": ["melt and quench of 2 cells with the learned potential PET-MAD, 64 runs (168 atoms): 2,068 to 5,684 s each on 4 vCPUs (AMD EPYC, Intel Xeon).", "r²SCAN relaxation, 127 runs (168 atoms): 86 to 1,013 s each on 16 vCPUs (AMD EPYC, Intel Xeon).", "HSE06 single point, 4 runs (168 atoms): 453 to 601 s each on 16 vCPUs (AMD EPYC)."]}